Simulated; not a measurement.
{"formula": "Sr3Ni2In3", "space_group": "C2/m", "property": "optical response and colour of a metal", "method": {"name": "r²SCAN", "program": "dft", "known_error": "In our tests on 21 metals, its reflectance near 633 nm missed the measured one by 4 percentage points in the median, but by 19 to 28 in copper, TiN and AuAl₂, and in an earlier test by 38 in VN."}, "notes": ["The spectrum is that of independent particles, without local fields or spin–orbit coupling. The free electrons' damping isn't calculated, but taken as 0.1 eV. The transitions between bands are smeared by 0.1 eV, and their lifetimes, which would smooth peaks and dips, are left out.", "A reflectance is a flat surface's at normal incidence, and the colour is that of its mirror reflection in daylight. They and ε are means over polarisations. The film is free-standing and has that mean ε, and the sunlight is AM1.5G. The sphere is far smaller than the wavelength, and a value for a range is a mean over photon energy.", "The lowest plasmon is taken as the first energy at which ε₁ rises through zero with an ε₂ under 2, or under 5 if that zero is sharp. The strongest peak of energy loss can lie far higher. Over 8 eV ε₁ often grazes zero, so the plasmon can be many eV wide, and another zero could have counted. Its energy hasn't been tested against measurement."], "structure": {"cell": {"a": 18.39, "b": 4.251, "c": 5.65, "beta": 100.19}, "sites": [["Sr", "2a", 0, 0, 0], ["Sr", "4i", 0.1602, 0, 0.5739], ["Ni", "4i", 0.2267, 0, 0.0775], ["In", "2d", 0, 0.5, 0.5], ["In", "4i", 0.3523, 0, 0.9292]], "relaxed_in": "r²SCAN", "starting_structure": "a calculated one from the Alexandria database"}, "values": {"unscreened_plasma_energy_of_free_electrons_eV": 3.87, "least_unscreened_plasma_energy_over_polarisations_eV": 2.89, "polarisation_of_plasmon_and_onset": "in the direction in which the crystal conducts best", "lowest_plasmon_eV": 10.59, "interband_onset_eV": null, "reflectance_percent": {"450 nm": 52, "550 nm": 55, "633 nm": 54, "650 nm": 55}, "permittivity_at_633_nm": {"ε1": -4.5, "ε2": 12}, "interband_ε2": {"0.5 eV": 74, "0.75 eV": 42, "1 eV": 26, "1.25 eV": 20, "1.5 eV": 16, "2 eV": 12, "3 eV": 7.0, "5 eV": 3.6}, "plasmonic_quality_−ε1/ε2_at_633_nm": 0.37, "colour_CIELAB": {"L*": 78, "a*": 0, "b*": 3, "C*": 3}, "sunlight_absorbed_by_an_opaque_piece_percent": 38, "daylight_through_a_10_nm_film_percent": 37, "width_of_hyperbolic_range_eV": 0.0, "absorption_of_a_small_sphere_in_water_um2_per_um3": {"400 to 700 nm": 28, "700 to 1350 nm": 6.6}, "mean_interband_ε2_from_800_to_2500_nm": 32}, "ground_state": {"method": "r²SCAN", "program": "dft", "energy_above_hull_meV_per_atom": 41, "magnetic_order": "none"}, "notes_on_the_results": {"notes": ["The free electrons' plasma energy is 3.87 eV (4.4 along b, 4.1 along a and 2.9 perpendicular to the ab plane). The plasmon is given for light polarised in the direction in which the crystal conducts best. With the transitions between bands, the lowest plasmon lies at 10.59 eV, where that polarisation's ε₁ rises through zero and ε₂, with the free electrons' part, is 0.56.", "For light polarised in the direction in which the crystal conducts best, the ε₂ of the transitions between bands is already over 1 at 0.3 eV, the lowest energy that is looked at, so no onset is given. A clear window, in which it stays under 1 just above the plasmon, is looked for only where the plasmon lies under 5 eV.", "At 633 nm, depending on the polarisation, the reflectance runs from 51 to 58%, a contrast of 8 points by the unrounded values.", "The absorption of a small sphere of it in water has no strong, clear peak between 0.5 and 5 eV, but rises to 106 μm² per μm³ by 5 eV. The sphere's plasmon needs ε₁ near −3.5 and a small ε₂.", "From 0.66 eV to 0.85 eV, ε₁ is negative for one polarisation and positive for another. But to count as hyperbolic it has to be larger in size than ε₂ in both, and no such range is 0.05 eV wide. Within that stretch it comes nearest at 0.76 eV, where ε is −55 + 47i along b and 1.8 + 37i perpendicular to the ab plane."]}, "run_times": {"this_property": ["r²SCAN single point with independent-particle optics (8 atoms, 280 k-points, 140-point k-mesh for the optics, 139 bands, k·p interpolation between the k-points): 2.5 min on 4 vCPUs (AMD EPYC)."]}}